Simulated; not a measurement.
{"formula": "KPbAs", "space_group": "P6_3mc", "property": "band gap under pressure", "method": {"name": "r²SCAN+rVV10, from cells of slightly less and more volume with the shape and atoms relaxed, at 0 K", "program": "dft", "known_error": "In our tests of r²SCAN on nine mostly stiff crystals without moments, the gap's dE/d ln V was on average 1.0 eV from the measured one and its dE/dP 7 meV per GPa, though a soft crystal's error per GPa can be many times that."}, "notes": ["The remaining notes are on the crystal's structure and ground state.", "The ground state's two gaps alone don't show whether spin–orbit coupling has inverted the bands.", "Without spin–orbit coupling, the gap in r²SCAN+rVV10 of a compound of Pb, Bi or Po can be far wider than the real one, as it is in PbTe and Bi₂Te₃.", "With spin–orbit coupling a gap in r²SCAN+rVV10 is usually too narrow, unless the bands are inverted, so it needn't be nearer the real one than the gap without."], "caution": "Some of these results are doubtful; see the notes after them.", "structure": {"cell": {"a": 4.272, "c": 12.326}, "sites": [["K", "2b", "1/3", "2/3", 0], ["Pb", "2a", 0, 0, 0.2204], ["As", "2b", "1/3", "2/3", 0.3306]], "relaxed_in": "r²SCAN+rVV10", "starting_structure": "a calculated one from the Alexandria database"}, "values": {"gap_slope_with_pressure_meV_per_GPa": 39.1, "gap_slope_with_log_volume_eV": -1.0, "least_direct_gap_slope_with_log_volume_eV": -0.68, "hydrostatic_bulk_modulus_GPa": 25.4}, "ground_state": {"method": "r²SCAN+rVV10", "program": "dft", "energy_above_hull_meV_per_atom": 0, "band_gap_eV": 0.56, "band_gap_with_spin_orbit_eV": 0.35, "magnetic_order": "none"}, "notes_on_the_results": {"notes": ["With 2% less and more volume (steps of 0.02 in ln V), and the shape and atoms relaxed, the pressure changes by +0.53 and −0.48 GPa, which is a bulk modulus of 25.4 GPa. Each 1% of volume changes a by 0.24% and c by 0.51%.", "The r²SCAN+rVV10 gap changes by +21 meV when squeezed and by −19 meV when stretched, so dE/d ln V is −1.00 eV and dE/dP is 39.1 meV per GPa.", "The least direct gap changes by +15 meV when squeezed and by −13 meV when stretched, so its dE/d ln V is −0.68 eV and its dE/dP is 26.9 meV per GPa.", "A slope of under 1 eV in the volume is within the method's error, so even its sign is unsure.", "Spin–orbit coupling may invert the bands, and these values, which leave it out, could then be far off."]}, "run_times": {"this_property": ["r²SCAN+rVV10 relaxation in a fixed cell, 5 runs (6 atoms, 243 k-points): from 14 s (1 step) to 33 s (5 steps) on 4 vCPUs (Intel Xeon), summing to 2.0 min.", "r²SCAN+rVV10 single point with band energies, 3 runs (6 atoms, bands at 43 k-points): from 12 s to 14 s (both of those: 192 k-points) on 4 vCPUs (Intel Xeon), summing to 38 s.", "Together these used 11 vCPU-minutes."]}}